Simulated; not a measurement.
{"material": "amorphous Hf₂Y₂O₇ on InP", "family": "amorphous insulators on silicon, germanium and other cubic channels", "design": {"channel": "InP", "host": "Hf", "guest": "Y", "share": 0.5, "nitrogen": 0}, "what": "one periodic stack of amorphous Hf₂Y₂O₇ and InP(001), with two interfaces", "formula": "Hf24In48Y24O96P40", "method": "A stack is periodic, with two abrupt interfaces on InP(001), and has no native oxide, interlayer, hydrogen or fixed charge. Both of the channel's faces end in In. The insulator has just enough extra anions to take the electrons of the faces' cut bonds. The insulator was melted and quenched between the faces by the learned potential PET-MAD, with every mass set to 25 u, under restraints that keep the channel whole, its back bonds free of anions, the anions apart and the film unpolarised. Then r²SCAN relaxed it for up to about eight steps at one k-point, with the channel's inner planes held, and lined up the two sides by the potentials at their atoms. The insulator's edges are medians over 6 cells of the glass alone, which PET-MAD quenched and r²SCAN relaxed. They are from PBE0 with 1/ε∞ of exact exchange, in one snapshot of PET-MAD's zero-point and 300 K vibrations. The channel's edges are HSE06's at r²SCAN's lattice, with the valence edge raised as spin–orbit coupling raises r²SCAN's. The code is our DFT code, but for the channel's lattice and spin–orbit shift and the glass's ε∞, which are VASP's.", "check_against_measurements": {"summary": "This method failed its check, against internal photoemission from one group on 12 channels and photoemission from seven groups on silicon. Between channels, a change in the insulator's conduction edge over the channel's valence edge was 0.68 eV off (root mean square), where 0.5 was allowed and predicting no change gives 0.70. A change of insulator was 0.69 eV off for electrons, against 0.64, and 0.87 for holes, against 0.92. Without silica, both were about twice as far off as predicting no change. Against internal photoemission, the conduction edges of insulators other than silica lay 0.5 eV too low on silicon, on average, and 0.5 eV too high on germanium. Barriers for holes were 0.7 eV too high on average, and Al₂O₃'s and HfO₂'s on silicon 0.9 to 2.3 eV too high. Nine of the alloy channels weren't compared, SiGe among them. The channel's gap, which the barrier for electrons subtracts, is unchecked, as are the density, the permittivity and the bonds.", "properties": {}}, "caveats": ["The potential feels no long-range field, and it sets where the ions near the interface end up, and so the interface's dipole. Melting eight pairs again in r²SCAN moved their mean barriers by up to 0.7 eV, and the standard errors leave that out.", "A stack has a gap if r²SCAN gives it over 0.3 eV at its one k-point. The others are averaged in, and the mean is unsound if they are the majority.", "By our own rule, a cell is partly crystallised if its cations' strongest Bragg peak is over half a perfect crystal's. Glassy ones have 0.15 to 0.4 of it, and some lie between.", "The hybrid's gaps of these glasses can miss those of real films by about 2 eV either way. Silica's is 9.9 eV against a measured 8.9 (Afanas'ev and Stesmans, 2000)."], "this_stack": {"electron_barrier_ev": 2.602, "hole_barrier_ev": 2.254, "r2scan_gap_at_one_k_point_ev": 1.843}, "mean_of_all_stacks": {"electron_barrier_ev": 2.709, "hole_barrier_ev": 2.146, "percent_with_a_gap": 100.0}, "partly_crystallised": false, "strongest_bragg_peak_of_the_cations": 0.223, "mean_atom_of_the_channel_faces": {"bonds_to_insulator_anions": 2.25, "bonds_to_insulator_cations": 0.125, "bonds_along_the_face": 0.0, "share_with_under_four_bonds": 0.0}, "largest_force_left_ev_angstrom": 0.082, "quench_ps": 13.8, "structure_from_learned_potential": {"lattice_angstrom": [[11.81, 0.0, 0.0], [0.0, 11.81, 0.0], [0.0, 0.0, 31.51]], "sites_fractional": [["In", 0.0127, 0.0281, 0.4573], ["In", 0.2518, 0.2424, 0.4657], ["In", 0.0272, 0.5133, 0.4653], ["In", 0.2526, 0.7574, 0.4659], ["In", 0.5326, 0.0326, 0.4704], ["In", 0.74, 0.2518, 0.4754], ["In", 0.4683, 0.4703, 0.4793], ["In", 0.7804, 0.7833, 0.4755], ["P", 0.1361, 0.378, 0.4192], ["P", 0.3871, 0.1254, 0.4219], ["P", 0.1311, 0.8822, 0.4185], ["P", 0.3876, 0.6268, 0.4275], ["P", 0.6196, 0.3816, 0.4279], ["P", 0.8693, 0.1489, 0.4207], ["P", 0.6373, 0.8841, 0.425], ["P", 0.8768, 0.6319, 0.427], ["In", 0.005, 0.2592, 0.3737], ["In", 0.2586, 0.0053, 0.3736], ["In", 0.0001, 0.751, 0.3754], ["In", 0.2595, 0.5089, 0.3752], ["In", 0.5058, 0.2567, 0.3753], ["In", 0.7548, 0.0067, 0.3753], ["In", 0.5093, 0.7565, 0.3776], ["In", 0.7501, 0.5038, 0.3784], ["P", 0.125, 0.125, 0.3279], ["P", 0.375, 0.375, 0.3279], ["P", 0.125, 0.625, 0.3279], ["P", 0.375, 0.875, 0.3279], ["P", 0.625, 0.125, 0.3279], ["P", 0.875, 0.375, 0.3279], ["P", 0.625, 0.625, 0.3279], ["P", 0.875, 0.875, 0.3279], ["In", 0.0, 0.0, 0.2811], ["In", 0.25, 0.25, 0.2811], ["In", 0.0, 0.5, 0.2811], ["In", 0.25, 0.75, 0.2811], ["In", 0.5, 0.0, 0.2811], ["In", 0.75, 0.25, 0.2811], ["In", 0.5, 0.5, 0.2811], ["In", 0.75, 0.75, 0.2811], ["P", 0.125, 0.375, 0.2342], ["P", 0.375, 0.125, 0.2342], ["P", 0.125, 0.875, 0.2342], ["P", 0.375, 0.625, 0.2342], ["P", 0.625, 0.375, 0.2342], ["P", 0.875, 0.125, 0.2342], ["P", 0.625, 0.875, 0.2342], ["P", 0.875, 0.625, 0.2342], ["In", 0.0, 0.25, 0.1874], ["In", 0.25, 0.0, 0.1874], ["In", 0.0, 0.75, 0.1874], ["In", 0.25, 0.5, 0.1874], ["In", 0.5, 0.25, 0.1874], ["In", 0.75, 0.0, 0.1874], ["In", 0.5, 0.75, 0.1874], ["In", 0.75, 0.5, 0.1874], ["P", 0.125, 0.125, 0.1405], ["P", 0.375, 0.375, 0.1405], ["P", 0.125, 0.625, 0.1405], ["P", 0.375, 0.875, 0.1405], ["P", 0.625, 0.125, 0.1405], ["P", 0.875, 0.375, 0.1405], ["P", 0.625, 0.625, 0.1405], ["P", 0.875, 0.875, 0.1405], ["In", 0.0049, 0.9959, 0.0927], ["In", 0.2592, 0.2392, 0.0937], ["In", 0.9996, 0.4981, 0.0938], ["In", 0.2516, 0.7468, 0.0946], ["In", 0.5051, 0.0005, 0.0927], ["In", 0.7439, 0.2513, 0.0903], ["In", 0.5087, 0.491, 0.0908], ["In", 0.7537, 0.7443, 0.0955], ["P", 0.1241, 0.3614, 0.0504], ["P", 0.3922, 0.1332, 0.0432], ["P", 0.1279, 0.8648, 0.0452], ["P", 0.3735, 0.6177, 0.0486], ["P", 0.6358, 0.3793, 0.0351], ["P", 0.8715, 0.1173, 0.0453], ["P", 0.637, 0.8709, 0.0481], ["P", 0.8744, 0.622, 0.0477], ["In", 0.9942, 0.2525, 0.002], ["In", 0.285, 0.9748, 0.0088], ["In", 0.0049, 0.7306, 0.9962], ["In", 0.2384, 0.4967, 0.0056], ["In", 0.4933, 0.2826, 0.9831], ["In", 0.7945, 0.9559, 0.9992], ["In", 0.5097, 0.7405, 0.0063], ["In", 0.7755, 0.5134, 0.9855], ["Hf", 0.8356, 0.0189, 0.8431], ["O", 0.2418, 0.9339, 0.6311], ["O", 0.5476, 0.7374, 0.602], ["O", 0.5795, 0.6831, 0.7242], ["O", 0.7621, 0.7729, 0.634], ["O", 0.8045, 0.6461, 0.8416], ["O", 0.3761, 0.5299, 0.7598], ["O", 0.8182, 0.5533, 0.5886], ["Hf", 0.4763, 0.8176, 0.7474], ["O", 0.9189, 0.3846, 0.9634], ["O", 0.7506, 0.1084, 0.7964], ["Y", 0.8923, 0.2444, 0.9056], ["O", 0.2886, 0.1732, 0.5595], ["Hf", 0.1909, 0.6479, 0.8741], ["O", 0.5391, 0.1399, 0.8598], ["O", 0.2318, 0.9705, 0.8681], ["O", 0.2562, 0.2516, 0.8917], ["Hf", 0.2221, 0.6176, 0.7649], ["Hf", 0.8008, 0.4698, 0.8535], ["Hf", 0.3849, 0.9541, 0.6633], ["Y", 0.1342, 0.4887, 0.6454], ["O", 0.003, 0.1447, 0.9497], ["O", 0.5187, 0.3756, 0.9176], ["O", 0.1229, 0.139, 0.4903], ["Hf", 0.5705, 0.3125, 0.8556], ["Y", 0.9181, 0.9634, 0.5544], ["O", 0.2499, 0.5506, 0.8243], ["O", 0.5493, 0.2427, 0.6021], ["O", 0.097, 0.0049, 0.5709], ["O", 0.5494, 0.2836, 0.7913], ["O", 0.9084, 0.1562, 0.5505], ["Y", 0.309, 0.9861, 0.562], ["Y", 0.3361, 0.3373, 0.7846], ["Hf", 0.7322, 0.9902, 0.7478], ["Y", 0.3989, 0.3211, 0.5714], ["Y", 0.7892, 0.773, 0.9085], ["O", 0.7364, 0.3118, 0.8675], ["O", 0.4087, 0.3867, 0.8467], ["O", 0.1566, 0.319, 0.7899], ["Y", 0.0009, 0.356, 0.7575], ["O", 0.1754, 0.772, 0.9203], ["O", 0.9153, 0.588, 0.6695], ["O", 0.1424, 0.9811, 0.7899], ["Hf", 0.6063, 0.739, 0.6629], ["Y", 0.256, 0.2476, 0.6735], ["O", 0.3528, 0.3498, 0.5016], ["Hf", 0.0817, 0.0009, 0.6382], ["Y", 0.6952, 0.6212, 0.7773], ["Hf", 0.0164, 0.9898, 0.7454], ["O", 0.4717, 0.9386, 0.896], ["O", 0.4229, 0.9745, 0.7286], ["O", 0.2478, 0.8302, 0.5264], ["O", 0.3781, 0.3285, 0.7167], ["Hf", 0.5734, 0.5558, 0.9153], ["O", 0.6713, 0.8948, 0.6918], ["Hf", 0.0069, 0.5209, 0.9265], ["Y", 0.0945, 0.1943, 0.5583], ["O", 0.1356, 0.6349, 0.4902], ["Hf", 0.6184, 0.0374, 0.9122], ["O", 0.6884, 0.9216, 0.8611], ["O", 0.7375, 0.5064, 0.9177], ["O", 0.6099, 0.9067, 0.7791], ["O", 0.7562, 0.3373, 0.5337], ["O", 0.6691, 0.4747, 0.7377], ["O", 0.8643, 0.3157, 0.7051], ["O", 0.9452, 0.4118, 0.8802], ["Hf", 0.2561, 0.8746, 0.8137], ["Y", 0.36, 0.1095, 0.8815], ["O", 0.9921, 0.4297, 0.5205], ["O", 0.5208, 0.1378, 0.9467], ["O", 0.4634, 0.9621, 0.6084], ["O", 0.8974, 0.9166, 0.4888], ["O", 0.6268, 0.1223, 0.7276], ["Y", 0.1328, 0.1529, 0.819], ["O", 0.8762, 0.9258, 0.7893], ["Hf", 0.5444, 0.8397, 0.8469], ["O", 0.1164, 0.1723, 0.6306], ["O", 0.9168, 0.876, 0.8727], ["O", 0.9583, 0.8713, 0.6323], ["Y", 0.7619, 0.4528, 0.6687], ["O", 0.9805, 0.1066, 0.863], ["Hf", 0.3158, 0.8609, 0.9183], ["O", 0.6939, 0.0973, 0.6435], ["O", 0.0862, 0.3411, 0.6897], ["O", 0.6946, 0.9133, 0.9471], ["Y", 0.7239, 0.1739, 0.5763], ["Y", 0.711, 0.2899, 0.7551], ["Hf", 0.9592, 0.2528, 0.6525], ["O", 0.5076, 0.4848, 0.5434], ["O", 0.1184, 0.0346, 0.6986], ["O", 0.6141, 0.3316, 0.6854], ["O", 0.5966, 0.7141, 0.8889], ["O", 0.7721, 0.1014, 0.8988], ["O", 0.8924, 0.6421, 0.9486], ["O", 0.1781, 0.4946, 0.9085], ["Y", 0.5009, 0.4769, 0.7069], ["Y", 0.0497, 0.9818, 0.9194], ["O", 0.9199, 0.0883, 0.6368], ["Y", 0.434, 0.5766, 0.83], ["O", 0.386, 0.8407, 0.9763], ["O", 0.3421, 0.7621, 0.8613], ["O", 0.1634, 0.599, 0.7028], ["O", 0.6135, 0.4957, 0.844], ["Hf", 0.9912, 0.6606, 0.7213], ["O", 0.6769, 0.738, 0.5266], ["O", 0.2861, 0.3847, 0.6264], ["O", 0.4003, 0.5665, 0.9], ["O", 0.8144, 0.3174, 0.6204], ["O", 0.3159, 0.7631, 0.7639], ["O", 0.8366, 0.4071, 0.7946], ["O", 0.0981, 0.5808, 0.9794], ["O", 0.7494, 0.9708, 0.5823], ["O", 0.8518, 0.6871, 0.7557], ["O", 0.4212, 0.9247, 0.811], ["O", 0.0208, 0.3609, 0.605], ["Hf", 0.9091, 0.698, 0.6138], ["O", 0.1449, 0.7419, 0.8181], ["O", 0.9408, 0.7646, 0.5565], ["O", 0.331, 0.1548, 0.8098], ["O", 0.0414, 0.8119, 0.7378], ["O", 0.6154, 0.5632, 0.6505], ["O", 0.5348, 0.7136, 0.8027], ["O", 0.2356, 0.999, 0.9455], ["O", 0.4611, 0.9528, 0.521], ["Hf", 0.5635, 0.1846, 0.6631], ["O", 0.0232, 0.6328, 0.8766], ["Y", 0.4935, 0.0891, 0.7821], ["O", 0.4001, 0.1284, 0.6653], ["O", 0.0024, 0.1547, 0.7684], ["Hf", 0.8837, 0.4059, 0.5661], ["Hf", 0.3251, 0.4011, 0.906], ["Y", 0.5883, 0.8834, 0.5635], ["O", 0.0475, 0.564, 0.7695], ["Y", 0.9515, 0.746, 0.8165], ["O", 0.3416, 0.3827, 0.9702], ["O", 0.4482, 0.8006, 0.6806], ["O", 0.6467, 0.1281, 0.5077], ["O", 0.8678, 0.9917, 0.7083], ["Hf", 0.795, 0.9546, 0.6494], ["O", 0.6011, 0.6163, 0.9733], ["Y", 0.1147, 0.7199, 0.5489], ["O", 0.0746, 0.6333, 0.6073], ["O", 0.9314, 0.8783, 0.9648], ["Y", 0.6306, 0.5979, 0.5714]]}, "structure_after_r2scan": {"lattice_angstrom": [[11.81, 0.0, 0.0], [0.0, 11.81, 0.0], [0.0, 0.0, 31.51]], "sites_fractional": [["In", 0.0111, 0.0243, 0.4562], ["In", 0.2487, 0.2375, 0.4659], ["In", 0.0273, 0.5078, 0.4679], ["In", 0.2476, 0.7519, 0.4671], ["In", 0.53, 0.0276, 0.4691], ["In", 0.7372, 0.2466, 0.4748], ["In", 0.4649, 0.4665, 0.4782], ["In", 0.7831, 0.7769, 0.4798], ["P", 0.1354, 0.3767, 0.4197], ["P", 0.384, 0.1226, 0.4213], ["P", 0.1294, 0.8778, 0.4186], ["P", 0.3848, 0.6256, 0.4278], ["P", 0.6176, 0.3793, 0.4275], ["P", 0.868, 0.147, 0.4203], ["P", 0.6395, 0.8781, 0.4264], ["P", 0.8765, 0.6276, 0.4291], ["In", 0.0041, 0.2585, 0.3739], ["In", 0.256, 0.0024, 0.3736], ["In", 0.9969, 0.7477, 0.3761], ["In", 0.2581, 0.5076, 0.3755], ["In", 0.5039, 0.2549, 0.3753], ["In", 0.7524, 0.0035, 0.3759], ["In", 0.5086, 0.756, 0.3782], ["In", 0.7492, 0.5027, 0.3788], ["P", 0.125, 0.125, 0.3279], ["P", 0.375, 0.375, 0.3279], ["P", 0.125, 0.625, 0.3279], ["P", 0.375, 0.875, 0.3279], ["P", 0.625, 0.125, 0.3279], ["P", 0.875, 0.375, 0.3279], ["P", 0.625, 0.625, 0.3279], ["P", 0.875, 0.875, 0.3279], ["In", 0.0, 0.0, 0.2811], ["In", 0.25, 0.25, 0.2811], ["In", 0.0, 0.5, 0.2811], ["In", 0.25, 0.75, 0.2811], ["In", 0.5, 0.0, 0.2811], ["In", 0.75, 0.25, 0.2811], ["In", 0.5, 0.5, 0.2811], ["In", 0.75, 0.75, 0.2811], ["P", 0.125, 0.375, 0.2342], ["P", 0.375, 0.125, 0.2342], ["P", 0.125, 0.875, 0.2342], ["P", 0.375, 0.625, 0.2342], ["P", 0.625, 0.375, 0.2342], ["P", 0.875, 0.125, 0.2342], ["P", 0.625, 0.875, 0.2342], ["P", 0.875, 0.625, 0.2342], ["In", 0.0, 0.25, 0.1874], ["In", 0.25, 0.0, 0.1874], ["In", 0.0, 0.75, 0.1874], ["In", 0.25, 0.5, 0.1874], ["In", 0.5, 0.25, 0.1874], ["In", 0.75, 0.0, 0.1874], ["In", 0.5, 0.75, 0.1874], ["In", 0.75, 0.5, 0.1874], ["P", 0.125, 0.125, 0.1405], ["P", 0.375, 0.375, 0.1405], ["P", 0.125, 0.625, 0.1405], ["P", 0.375, 0.875, 0.1405], ["P", 0.625, 0.125, 0.1405], ["P", 0.875, 0.375, 0.1405], ["P", 0.625, 0.625, 0.1405], ["P", 0.875, 0.875, 0.1405], ["In", 0.0018, 0.9981, 0.0922], ["In", 0.2562, 0.2416, 0.0932], ["In", 0.9968, 0.4999, 0.0932], ["In", 0.2481, 0.7504, 0.094], ["In", 0.5025, 0.0031, 0.0921], ["In", 0.7425, 0.2525, 0.0896], ["In", 0.5061, 0.4936, 0.0907], ["In", 0.7513, 0.7465, 0.0949], ["P", 0.1182, 0.361, 0.0493], ["P", 0.3892, 0.1365, 0.0423], ["P", 0.1233, 0.867, 0.044], ["P", 0.3687, 0.6185, 0.0483], ["P", 0.6313, 0.3826, 0.0351], ["P", 0.8668, 0.1168, 0.0441], ["P", 0.6324, 0.8724, 0.047], ["P", 0.8709, 0.6237, 0.047], ["In", 0.9893, 0.2507, 0.9999], ["In", 0.2793, 0.9794, 0.0077], ["In", 0.9983, 0.7332, 0.9942], ["In", 0.2295, 0.5001, 0.0056], ["In", 0.4874, 0.287, 0.983], ["In", 0.7874, 0.9569, 0.9967], ["In", 0.5041, 0.7411, 0.0058], ["In", 0.7645, 0.5188, 0.9849], ["Hf", 0.8204, 0.0186, 0.8415], ["O", 0.227, 0.934, 0.628], ["O", 0.5296, 0.7354, 0.6012], ["O", 0.5595, 0.6792, 0.7229], ["O", 0.7446, 0.7697, 0.6318], ["O", 0.7901, 0.6432, 0.8387], ["O", 0.3569, 0.5295, 0.7592], ["O", 0.805, 0.5503, 0.5853], ["Hf", 0.4583, 0.8159, 0.746], ["O", 0.9122, 0.383, 0.9621], ["O", 0.7343, 0.1079, 0.7942], ["Y", 0.8803, 0.2424, 0.9041], ["O", 0.2742, 0.1784, 0.5582], ["Hf", 0.1705, 0.6528, 0.8739], ["O", 0.5221, 0.1439, 0.8621], ["O", 0.208, 0.973, 0.8665], ["O", 0.2498, 0.2526, 0.8936], ["Hf", 0.203, 0.619, 0.7645], ["Hf", 0.7884, 0.4666, 0.8515], ["Hf", 0.3672, 0.9538, 0.6617], ["Y", 0.1131, 0.4917, 0.6435], ["O", 0.9929, 0.1432, 0.9472], ["O", 0.5066, 0.3755, 0.9167], ["O", 0.1164, 0.1375, 0.4898], ["Hf", 0.5542, 0.3141, 0.8546], ["Y", 0.9009, 0.9707, 0.5531], ["O", 0.2313, 0.5569, 0.8243], ["O", 0.5325, 0.2429, 0.6014], ["O", 0.0812, 0.0033, 0.568], ["O", 0.5312, 0.2814, 0.7902], ["O", 0.8935, 0.1637, 0.5499], ["Y", 0.2983, 0.9907, 0.56], ["Y", 0.321, 0.3379, 0.7834], ["Hf", 0.7157, 0.9885, 0.7463], ["Y", 0.3858, 0.3265, 0.5703], ["Y", 0.7787, 0.7702, 0.9066], ["O", 0.7209, 0.3112, 0.8653], ["O", 0.392, 0.3904, 0.8456], ["O", 0.141, 0.3184, 0.7875], ["Y", 0.9839, 0.3498, 0.7552], ["O", 0.1568, 0.78, 0.9203], ["O", 0.9026, 0.5834, 0.6665], ["O", 0.1278, 0.9809, 0.7865], ["Hf", 0.589, 0.7374, 0.6617], ["Y", 0.2406, 0.2515, 0.6708], ["O", 0.3482, 0.3483, 0.5003], ["Hf", 0.0656, 0.9992, 0.6353], ["Y", 0.6763, 0.619, 0.777], ["Hf", 0.9986, 0.9866, 0.7432], ["O", 0.4576, 0.9401, 0.8963], ["O", 0.403, 0.9728, 0.7277], ["O", 0.2414, 0.8335, 0.5259], ["O", 0.3619, 0.3292, 0.7151], ["Hf", 0.5638, 0.5577, 0.9133], ["O", 0.6549, 0.8927, 0.69], ["Hf", 0.9933, 0.5187, 0.9264], ["Y", 0.0811, 0.1994, 0.5561], ["O", 0.1277, 0.6351, 0.4942], ["Hf", 0.6069, 0.0378, 0.912], ["O", 0.6732, 0.9232, 0.8584], ["O", 0.7274, 0.5064, 0.9156], ["O", 0.59, 0.9077, 0.777], ["O", 0.7384, 0.338, 0.5322], ["O", 0.6535, 0.4726, 0.7366], ["O", 0.8474, 0.3121, 0.7031], ["O", 0.9319, 0.4111, 0.8786], ["Hf", 0.2388, 0.8767, 0.8131], ["Y", 0.3415, 0.1067, 0.8789], ["O", 0.9855, 0.4109, 0.5198], ["O", 0.5356, 0.1393, 0.952], ["O", 0.4506, 0.9629, 0.608], ["O", 0.8919, 0.92, 0.4882], ["O", 0.6084, 0.1205, 0.7258], ["Y", 0.1156, 0.1509, 0.816], ["O", 0.8578, 0.9245, 0.7868], ["Hf", 0.5293, 0.8419, 0.846], ["O", 0.1004, 0.1705, 0.6289], ["O", 0.9022, 0.8764, 0.8702], ["O", 0.9418, 0.869, 0.6293], ["Y", 0.7459, 0.45, 0.6677], ["O", 0.9662, 0.1073, 0.8603], ["Hf", 0.3046, 0.8604, 0.9189], ["O", 0.6775, 0.0969, 0.6425], ["O", 0.0695, 0.3394, 0.6879], ["O", 0.6869, 0.9105, 0.9449], ["Y", 0.7039, 0.1746, 0.5753], ["Y", 0.6941, 0.2866, 0.754], ["Hf", 0.9429, 0.2508, 0.6506], ["O", 0.4944, 0.4844, 0.5432], ["O", 0.1, 0.025, 0.696], ["O", 0.598, 0.33, 0.6841], ["O", 0.5854, 0.7157, 0.8871], ["O", 0.7603, 0.1006, 0.8967], ["O", 0.8796, 0.6415, 0.9485], ["O", 0.1653, 0.4968, 0.9077], ["Y", 0.4857, 0.4765, 0.7063], ["Y", 0.0399, 0.9791, 0.9165], ["O", 0.9037, 0.0855, 0.6345], ["Y", 0.4154, 0.5796, 0.8298], ["O", 0.375, 0.837, 0.976], ["O", 0.3251, 0.7642, 0.8615], ["O", 0.1426, 0.5962, 0.7026], ["O", 0.5983, 0.4972, 0.8424], ["Hf", 0.9722, 0.6596, 0.7194], ["O", 0.6655, 0.7364, 0.5272], ["O", 0.2676, 0.3881, 0.6245], ["O", 0.3911, 0.5681, 0.9], ["O", 0.7984, 0.3161, 0.6186], ["O", 0.2983, 0.7633, 0.7639], ["O", 0.8224, 0.4023, 0.7925], ["O", 0.0882, 0.5812, 0.9784], ["O", 0.7323, 0.9717, 0.581], ["O", 0.8299, 0.6851, 0.752], ["O", 0.4037, 0.9295, 0.812], ["O", 0.0049, 0.3612, 0.6045], ["Hf", 0.8909, 0.6955, 0.6104], ["O", 0.1259, 0.7476, 0.8189], ["O", 0.9179, 0.764, 0.5527], ["O", 0.3132, 0.1552, 0.8085], ["O", 0.0223, 0.8089, 0.7377], ["O", 0.6011, 0.5615, 0.6492], ["O", 0.5171, 0.7157, 0.8018], ["O", 0.2332, 0.0036, 0.9438], ["O", 0.4513, 0.9571, 0.5203], ["Hf", 0.5469, 0.1829, 0.6623], ["O", 0.0049, 0.634, 0.8768], ["Y", 0.4754, 0.0877, 0.7799], ["O", 0.3827, 0.1281, 0.6645], ["O", 0.986, 0.1535, 0.7654], ["Hf", 0.8689, 0.4002, 0.564], ["Hf", 0.3136, 0.4037, 0.9065], ["Y", 0.5742, 0.8803, 0.5623], ["O", 0.0271, 0.5738, 0.7704], ["Y", 0.9347, 0.7437, 0.8132], ["O", 0.3333, 0.3864, 0.9703], ["O", 0.4311, 0.8006, 0.6793], ["O", 0.641, 0.1248, 0.5068], ["O", 0.8501, 0.9917, 0.7062], ["Hf", 0.7785, 0.9531, 0.6475], ["O", 0.5962, 0.6195, 0.9712], ["Y", 0.0994, 0.7363, 0.5488], ["O", 0.0584, 0.6382, 0.6047], ["O", 0.9239, 0.8792, 0.9629], ["Y", 0.6163, 0.5963, 0.5712]]}, "definitions": "The barrier for holes is the channel's valence edge less the insulator's, and that for electrons is the insulator's conduction edge less the channel's. By our own rule, the glass's valence edge passes over one filled level for every 20 anions, which in oxides usually puts it 0.2 to 0.7 eV under the highest, and with nitrogen can put it further. Its conduction edge passes over up to as many empty levels that are spread over fewer than ten atoms.", "run_times": ["r²SCAN and HSE06 on the channel's crystal in our DFT code (8 atoms): 28 s on 16 vCPUs (AMD EPYC).", "melt, quench and vibrations of the glass with PET-MAD, 6 runs (99 atoms): 831 to 927 s each on 4 vCPUs (Intel Xeon).", "r²SCAN relaxation of the glass in our DFT code, 6 runs (99 atoms): 112 to 301 s each on 16 vCPUs (AMD EPYC, Intel Xeon).", "levels of the glass in our DFT code, once with HSE06 and twice with dielectric-dependent PBE0, 6 runs (99 atoms): 342 to 863 s each on 16 vCPUs (AMD EPYC, Intel Xeon).", "melt and quench of the insulator on the channel with PET-MAD, 10 runs (232 atoms): 573 to 1,317 s each on 16 vCPUs (AMD EPYC, Intel Xeon).", "r²SCAN relaxation of the stack in our DFT code, 10 runs (232 atoms): 196 to 885 s each on 16 vCPUs (AMD EPYC, Intel Xeon)."]}